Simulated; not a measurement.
{"formula": "Rb2LiGaF6", "space_group": "R-3m", "property": "large polarons", "method": {"name": "r²SCAN, by Fröhlich's model and Feynman's solution of it, from the band masses, the Born charges and the vibrations at Γ", "program": "dft", "known_error": "In our tests on six simple semiconductors and halides, the electrons' coupling lay within 20% of the value that follows from measurements in five (listed by Devreese, arXiv:cond-mat/0004497) and was half of it in CuCl (whose measured phonon we took from memory), and holes, edges of d or f bands and compounds of Pb, Bi or Po weren't tested."}, "notes": ["Masses are in electron masses, at the polar phonons' energy from each band edge, and α is the Fröhlich coupling. The model leaves out short-range forces, which can trap a carrier whatever its α.", "The remaining notes are on the crystal's structure and ground state.", "The gap of a halide in r²SCAN is typically 25 to 35% too narrow, by our tests."], "values": {"electron_frohlich_coupling": 4.57, "electron_polaron_binding_meV": 213, "electron_polaron_mass_m_e": 1.9, "hole_frohlich_coupling": 17.8, "hole_polaron_binding_meV": null, "hole_polaron_mass_m_e": null, "mean_longitudinal_polar_phonon_meV": 44}, "structure": {"cell": {"a": 5.839, "c": 28.397}, "sites": [["Rb", "6c", 0, 0, 0.1275], ["Rb", "6c", 0, 0, 0.2833], ["Li", "6c", 0, 0, 0.4039], ["Ga", "3a", 0, 0, 0], ["Ga", "3b", 0, 0, 0.5], ["F", "18h", 0.1481, 0.8519, 0.4593], ["F", "18h", 0.1559, 0.8441, 0.0381]], "relaxed_in": "r²SCAN", "starting_structure": "a measured one from the Crystallography Open Database"}, "ground_state": {"method": "r²SCAN", "program": "dft", "energy_above_hull_meV_per_atom": 0, "magnetic_order": "none"}, "notes_on_the_results": {"notes": ["ε∞ is 2.14 and ε₀ is 7.10, and 1/ε∞ − 1/ε₀, as a mean over directions, is 0.326. The longitudinal polar modes that screen most lie between 18 and 66 meV. One mean stands for them only roughly.", "Electrons, at Γ: the conductivity mass is 0.60, and α uses ⟨√m⟩² = 0.60. Summed over the polar modes, α is 4.57, and with a mean phonon of 44 meV the length √(ħ/2mω) is 12.1 Å. The polaron is bound by 213 meV, and its mass is 1.9.", "Holes, at Γ: the conductivity mass is 12, and α uses ⟨√m⟩² = 9.0. Summed over the polar modes, α is 17.76, and with a mean phonon of 44 meV the length √(ħ/2mω) is 3.1 Å. The polaron is bound by 1590 meV, and its mass is 22000. The polaron's binding and mass count as no value, since so strongly coupled a carrier may well trap itself and hop, which a large polaron's model doesn't describe. Many carriers would lie further from the edge than the band was followed, so the conductivity mass and the polaron's mass are rough.", "Each band within 0.12 eV of an edge is calculated out to 0.4 Å⁻¹ from it, and interpolated smoothly between the calculated directions. The conductivity mass is from the carriers' mean squared speed in those bands, by Boltzmann's weights. Their kT is set to two fifths of the phonons' energy, so that a parabolic band's current would be carried at that energy.", "For the coupling and the range of masses, a band is taken as a parabola in each direction, which understates α and the polaron's mass where it flattens further out. Where it doesn't reach the phonons' energy, the parabola is fitted where it comes nearest to that, and is rough. In the coupling, a split-off band counts by its Boltzmann factor at 300 K, or is left out if it's over 0.04 eV away and flat in some direction. A polaron's mass is the conductivity mass times the factor that Feynman's whole solution gives for the ellipsoid that best fits its band."]}, "run_times": {"this_property": ["r²SCAN DFPT Γ-point phonons, permittivity and Born charges with their ground state (20 atoms, 32 k-points, further k-points of its own for the field's response): 30 s on 16 vCPUs (AMD EPYC).", "r²SCAN single point with band energies (20 atoms, 32 k-points, bands at 56 k-points): 9 s on 16 vCPUs (AMD EPYC).", "Together these used 10 vCPU-minutes."]}}